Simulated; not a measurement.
{"title": "Selective deposition: MoO₂Cl₂ [dichlorodioxomolybdenum] on a layer of the inhibitor SiMe₂Cl₂ [dichlorodimethylsilane] on amorphous SiO₂ with 4.1 OH per nm²", "layer": {"each_molecule_binds_by": "SiMe₂Cl₂ + H* → SiC₂H₆Cl* + HCl", "molecules_in_the_full_cell": 4, "molecules_per_nm2": 2.8, "note": "The layer is taken as given here, whether or not it would form and last at a process's temperature."}, "notation": "A star marks what is bound to the surface, and an inhibitor's group is written as its formula in square brackets.", "series": [{"series": "Selective deposition: MoO₂Cl₂ [dichlorodioxomolybdenum] on a layer of SiMe₂Cl₂ [dichlorodimethylsilane] on each surface", "what_changes": "the surface"}, {"series": "Selective deposition: each precursor on a layer of SiMe₂Cl₂ [dichlorodimethylsilane] on amorphous SiO₂ with 4.1 OH per nm²", "what_changes": "the precursor"}, {"series": "Selective deposition: MoO₂Cl₂ [dichlorodioxomolybdenum] on a layer of each inhibitor on amorphous SiO₂ with 4.1 OH per nm²", "what_changes": "the inhibitor"}], "method": {"slab": "The slab was cut from a glass that the learned potential PET-MAD-S 1.6 quenched from the melt, and that r²SCAN+rVV10 relaxed to zero stress. Its lower part is held, and the cut bonds there are capped with H or OH. That potential chose which silanols to condense, and annealed the top, and r²SCAN+rVV10 then chose among several forms. Learned potentials proposed the layer's packing. For this record DFT relaxed all but the 34 held atoms of the slab's 137 (Si₃₃C₈H₃₂O₆₀Cl₄), in a periodic cell of 12.05 by 12.04 Å at 91° (1.45 nm²) that is 30 Å high. Those atoms and that height are the full layer's.", "dft": "Plane-wave PAW DFT, with a cutoff of 540 eV (around which the plane waves fade out), the Γ point alone, Gaussian smearing of 0.01 eV and a dipole correction. Each gas is one molecule in a box, at the same cutoff. Structures were converged on r²SCAN+rVV10's own forces, to 0.05 eV/Å, or at worst 0.1, unless a doubt says otherwise, by our optimiser, in which a learned potential only chooses the next point. Each energy is then a single point with a search for lower electronic states, magnetic ones included. The values in HSE06-D3(BJ), optB88-vdW, rev-vdW-DF2 and ωB97M-V are such single points on r²SCAN+rVV10's structures, and not those methods' own minima or saddles.", "search": "The structures were proposed by the potential PET-MAD (PET-MAD-S 1.6, learned from r²SCAN without spin), with D3(BJ) added. For binding, the whole precursor was dropped on the layer from up to 32 starts, and the lowest were briefly annealed with the layer. A reaction's own start counts as bound too, unless the potential's way in to it has a hump that would hinder it. A lower start behind such a hump is noted, or listed as a reaction if it binds by over 1.8 eV. Each search's energies count from the lowest, in DFT, of a few forms of the layer alone, among them any lower one that it had itself made. These reactions were searched, unless a note says otherwise: up to three sorts with the face itself, at the roomiest places that the layer leaves, and the likeliest of a few sorts of attack on the inhibitor. For each, the precursor was lowered into the layer from up to 32 starts, held with its bonds half made, and annealed. The lowest structures were climbed to saddles, or scanned along those bonds. Where the top was low, the precursor was also drawn back out by stages, to look for a higher point on its way in. DFT then converged the best path's top and its products, but didn't follow the path between them. A saddle has a negative curvature in DFT along the reacting bonds, and may have soft unstable motions besides. Where none was reached, the top is a structure that springs held, without the springs' energy, which can lie above or below the true saddle. Where the way in has a top too, the values are for the one whose free energy at 500 K is estimated to be higher, and each rate takes whichever is higher by its own method and temperature. A second learned potential also annealed some of the best structures, and its structure is used where DFT found that clearly lower. A lower pose or path, or another reaction altogether, may exist.", "states": "All of these are r²SCAN+rVV10's, unless a key names another method. An atom's number is its place in the cell, and a bonded neighbour is any atom within about 1.3 times the sum of the covalent radii, which at a saddle can be a mere contact. Energies count from the surface before the step, with any arriving gas far away. A slab's gap and edges are those of the whole thin slab at its k-points, surface states and underside included, so they aren't the material's own. The dipole is the whole cell's, and is positive where its positive end is on top. The room above a site is the mean distance to the inhibitors' nearest heavy atom from points 1.5, 3 and 4.5 Å above it, each counted up to 6 Å. Positions are those of the precursor and the atoms that hold it, with the vacuum along +z.", "rates": "Rates are by transition-state theory, from each named method's energies on r²SCAN+rVV10's structures, with a value for each temperature. The spread is the range of the methods' logarithms. rev-vdW-DF2 and optB88-vdW are close kin, so their agreement shows little. Gases are ideal, with their translation, rigid rotation, symmetry number and spin. Calculated vibrations are r²SCAN+rVV10's harmonic ones, of the whole molecule and of the surface's light atoms that it engages. A small imaginary one counts as real, and any under 50 cm⁻¹ is raised to that. Estimated vibrations come from a rule of ours, which turns a gas's rigid motions into soft vibrations and is fitted to calculated ones, so their prefactors are only typical ones. On 919 calculated states, most of them outside that fit, it misses the free energy's thermal part by 12% on average (about 13-fold in a rate at 280 °C), and by far more with bulky ligands, so it's shifted to match a like calculated state where there is one. Every site is taken to cover 0.2 nm², to match the calculated one, to ignore its neighbours and to trap each molecule that strikes it while it's empty. Desorption follows from that by detailed balance. “At once” marks a constant over kT/h, about 10¹³ s⁻¹, where this theory fails and no spread is given. A reaction's rate is how fast an unreacted site is converted for good, if that were its only reaction. A product can fall back until its by-product leaves, or until a further step uses it up, which is assumed to take a second. Only the time that a site spends unreacted is counted, so a rate can exceed that step's. The rate includes the wait for a molecule, so it can't exceed the collisions, and methods that all reach that limit may still differ on the barrier. Tunnelling, other conformers and a weakly bound molecule's free gliding are left out, so the spread isn't the whole error. These are single steps on an ideal face, and not rates of growth."}, "known_errors": ["This method's transition states missed our check against measurements: r²SCAN+rVV10 put 18 of 19, mostly of small molecules on silicon and metals, lower against the gas than experiments do, and was off by 0.38 eV on average (76% of their mean size, or 3.7 decades in a rate at 250 °C), and rev-vdW-DF2 by 0.30 eV (59%). A second check judged r²SCAN+rVV10's mean errors by pass marks that we fixed beforehand. Its measurements are mostly of small molecules, and its desorptions mostly of weakly bound ones, near 200 K. The 55 free-energy barriers to desorption from metals were 22% off, mostly too high, which passes, but is no better than guessing one value for all (rev-vdW-DF2 was 30% off, mostly too low, and misses). Without Au and Ag r²SCAN+rVV10's error is 32%, which would miss. The 31 on bare oxides and graphite were 18% off, which passes (rev-vdW-DF2 was 29% off, and misses). The 20 prefactors of desorption were 1.5 decades off, mostly too high, which only just passes, but is no better than guessing one value for all. The 16 free-energy barriers to a first reaction on metals were 26% off, mostly too low, which misses (rev-vdW-DF2 was 26% off, mostly too low, and misses). The 14 free-energy barriers to a layer's decomposition on metals were 51% off, mostly too high, which misses, and is no better than guessing one value for all (rev-vdW-DF2 was 50% off, and misses). The worst was four times too high, in a perfect layer that left its fragments no free site, and 3 more layers gave no value. The 10 chances that a precursor reacts at a collision were 4.2 decades off, too high in 8, which misses, and is no better than guessing one value for all (rev-vdW-DF2 was 4.0 decades off, too high in 8, and misses). About half of those references are our estimates from the dose that saturates a face, whereas the calculation is for its best site. The 12 chances that H₂ or CH₄ reacts at a collision with a metal were 1.6 decades off, too high in 12, which passes (rev-vdW-DF2 was 1.0 decades off, too high in 10, and passes). The 43 full layers' densities were 27% off, which misses. On metals the outcome was right for 42 of 43 molecules that react on heating, and 18 of 27 that leave whole, which misses. Another 5 of its slowest cases hadn't ended. No rate was checked for a precursor of Mo, Ru or Hf, on a native oxide, or for any precursor on a layer.", "The layer is one packing in a small periodic cell, on an ideal slab, and a missing molecule repeats in every cell. A real layer has a range of gaps, and boundaries and dirt, and can spread aside to make room. A co-reactant can also change it, as by hydrolysing a silane's remaining ligands. So these numbers don't say whether a real film grows. No barrier in a layer has been checked against a measurement.", "Forty cases on layers were searched again, from another seed and with twice the effort. In r²SCAN+rVV10, 76 bound states moved by 0.06 eV on average (5% of the binding), and three were lower by 0.2 to 0.9 eV. 126 reactions' tops moved by 0.15 eV (13% of their mean distance from the gas's level): 12 were lower by 0.2 to 1.3 eV, and 14 higher by 0.2 to 1.0. So the fastest rate at 250 °C moved over a hundredfold on 17 of 75 faces. Both searches share their potentials and their rules for sites, and can miss the same path.", "Outside the rates, energies are electronic ones, extrapolated to no smearing, with no zero-point, thermal or entropy terms and no spin–orbit coupling. They hold for this slab and coverage, and the slab's size wasn't varied for this case.", "These are calculated steps on ideal slabs, and no forecast of whether or where a film grows, even where the methods agree. A rule that we built on such steps called 22 of 50 published cases of selective deposition rightly (44%), where always saying “no selectivity” gets 25.", "The SiO₂ slab isn't in its lowest form. The values here count from the slab as it was prepared, unless they say otherwise."], "doubts": ["This is one patch of 1.5 nm² of one glass, whose sites differ from each other and from other patches'. It has strained small rings, and hollows about 5 Å deep."], "on_the_full_layer": {"the_layer_alone": {"room_above_the_roomiest_site_Å": 3.4, "gap_eV": {"r²SCAN+rVV10": 5.9, "HSE06-D3(BJ)": 6.75}, "band_edges_from_the_vacuum_eV": {"r²SCAN+rVV10": {"highest_filled": -7.09, "lowest_empty": -1.19}, "HSE06-D3(BJ)": {"highest_filled": -7.71, "lowest_empty": -0.96}}, "dipole_e_Å": 0.11}, "binding": {"value": {"quantity": "adsorption energy of the whole precursor, which is negative where it binds", "eV": {"r²SCAN+rVV10": -0.44, "HSE06-D3(BJ)": -0.57, "optB88-vdW": -0.55, "rev-vdW-DF2": -0.37, "ωB97M-V": -0.47}, "agreement": "The slab's 5 methods with dispersion agree on the sign, and span 0.20 eV, or 45% of r²SCAN+rVV10's value."}, "held_by": "no bond or hydrogen bond, going by distances", "shortest_distances_Å": {"its Mo to an inhibitor's H": 3.15}, "height_of_its_Mo_above_the_undisturbed_layer's_highest_heavy_atom_Å": 1.0, "bader_charge_of_the_bound_molecule_e": -0.01}, "reactions": [{"sort": "exchange of its Cl with the face's O–H", "equation": "O–H* + MoO₂Cl₂ → O–MoO₂Cl* + HCl"}, {"sort": "an attack across the Si–O bond that anchors the inhibitor", "equation": "O–[C₂H₆ClSi]* + MoO₂Cl₂ → O–MoOCl₂(O[C₂H₆ClSi])*"}], "rates": {"celsius": [250, 400, 550], "gas_pressure_Pa": 10, "log10_collisions_with_a_site_per_second": [4.2, 4.2, 4.1], "the_whole_molecule": {"vibrations": "estimated", "entropy_of_adsorption_J_per_mol_K_at_400_C_and_1_bar": -163, "desorption": {"log10_rate_constant_per_second": {"r²SCAN+rVV10": ["at once", "at once", "at once"], "rev-vdW-DF2": ["at once", "at once", "at once"], "optB88-vdW": [12.4, "at once", "at once"], "HSE06-D3(BJ)": [12.3, "at once", "at once"], "ωB97M-V": ["at once", "at once", "at once"]}}, "log10_share_of_sites_taken_if_it_did_not_react": {"r²SCAN+rVV10": [-9.3, -10.0, -10.5], "rev-vdW-DF2": [-10.0, -10.6, -10.9], "optB88-vdW": [-8.2, -9.2, -9.8], "HSE06-D3(BJ)": [-8.1, -9.1, -9.7], "ωB97M-V": [-9.1, -9.8, -10.3], "spread": [1.9, 1.5, 1.2]}}, "reactions": [{"equation": "O–H* + MoO₂Cl₂ → O–MoO₂Cl* + HCl"}, {"equation": "O–[C₂H₆ClSi]* + MoO₂Cl₂ → O–MoOCl₂(O[C₂H₆ClSi])*, where the inhibitor's group is in square brackets", "note": "By r²SCAN+rVV10 at 400 °C its product mostly falls back, so its rate rests on the assumed further step, and would be higher if that is quicker.", "vibrations": "estimated", "over_its_transition_state_from_the_bound_molecule": {"log10_prefactor_per_second_at_400_C": 11.8, "log10_rate_constant_per_second": {"r²SCAN+rVV10": [-2.6, 0.6, 2.7], "rev-vdW-DF2": [-3.4, 0.0, 2.2], "optB88-vdW": [-3.0, 0.3, 2.4], "HSE06-D3(BJ)": [-4.3, -0.7, 1.6], "ωB97M-V": [-3.4, 0.0, 2.2], "spread": [1.7, 1.3, 1.1]}}, "log10_rate_per_site_per_second_if_it_were_the_only_reaction": {"r²SCAN+rVV10": [-11.9, -11.2, -11.7], "rev-vdW-DF2": [-13.4, -12.1, -12.4], "optB88-vdW": [-11.2, -10.6, -11.2], "HSE06-D3(BJ)": [-12.4, -10.8, -11.3], "ωB97M-V": [-12.5, -12.0, -12.4], "spread": [2.2, 1.5, 1.2]}}]}}, "on_the_layer_with_one_molecule_missing": {"the_layer_alone": {"room_above_the_roomiest_site_Å": 4.1, "gap_eV": {"r²SCAN+rVV10": 5.96, "HSE06-D3(BJ)": 6.81}, "band_edges_from_the_vacuum_eV": {"r²SCAN+rVV10": {"highest_filled": -7.33, "lowest_empty": -1.38}, "HSE06-D3(BJ)": {"highest_filled": -7.95, "lowest_empty": -1.15}}, "dipole_e_Å": -0.03}, "binding": {"value": {"quantity": "adsorption energy of the whole precursor, which is negative where it binds", "eV": {"r²SCAN+rVV10": -0.71, "HSE06-D3(BJ)": -0.81, "optB88-vdW": -0.76, "rev-vdW-DF2": -0.51, "ωB97M-V": -0.72}, "agreement": "The slab's 5 methods with dispersion agree on the sign, and span 0.30 eV, or 42% of r²SCAN+rVV10's value."}, "held_by": "bonding of its Mo to the face's O", "shortest_distances_Å": {"its Mo to the face's O": 2.32}, "height_of_its_Mo_above_the_undisturbed_layer's_highest_heavy_atom_Å": -1.3, "bader_charge_of_the_bound_molecule_e": -0.08}, "reactions": [{"sort": "exchange of its Cl with the face's O–H", "equation": "O–H* + MoO₂Cl₂ → O–MoO₂Cl* + HCl", "outcome": "DFT converged a saddle, which in the learned potential leads from the whole precursor to the products. On the way in between the inhibitors, the potential found no hump that lay above both its own top of the reaction and a level 1.1 eV under the gas.", "values": [{"quantity": "energy of the saddle, from the layer and the gas apart", "eV": {"r²SCAN+rVV10": 0.22, "HSE06-D3(BJ)": 0.15, "optB88-vdW": 0.14, "rev-vdW-DF2": 0.37, "ωB97M-V": 0.29}, "agreement": "The slab's 5 methods with dispersion agree on the sign, and span 0.23 eV, or 105% of r²SCAN+rVV10's value."}, {"quantity": "barrier, from the bound precursor to the saddle", "eV": {"r²SCAN+rVV10": 0.92, "HSE06-D3(BJ)": 0.96, "optB88-vdW": 0.9, "rev-vdW-DF2": 0.88, "ωB97M-V": 1.01}, "agreement": "The slab's 5 methods with dispersion span 0.13 eV, or 14% of r²SCAN+rVV10's value."}, {"quantity": "reaction energy with all the products on the surface, from the layer and the gas apart", "eV": {"r²SCAN+rVV10": -0.24, "HSE06-D3(BJ)": -0.35, "optB88-vdW": -0.34, "rev-vdW-DF2": -0.09, "ωB97M-V": -0.29}, "agreement": "The slab's 5 methods with dispersion agree on the sign, and span 0.26 eV, or 108% of r²SCAN+rVV10's value."}, {"quantity": "reaction energy with its last product in the gas, from the layer and the gas apart", "eV": {"r²SCAN+rVV10": -0.01, "HSE06-D3(BJ)": -0.18, "optB88-vdW": -0.1, "rev-vdW-DF2": 0.07, "ωB97M-V": -0.1}, "agreement": "The slab's 5 methods with dispersion disagree on the sign, and span 0.25 eV."}], "states": [{"state": "the reaction's top", "energy_eV": 0.22, "lengths_Å": {"H92–Cl132": 1.48, "Mo129–O91": 2.0, "O91–H92": 1.3, "Mo129–Cl132": 2.77}, "height_of_its_Mo_above_the_undisturbed_layer's_highest_heavy_atom_Å": -1.6, "bonded_neighbours_Å": {"O91": "Si71 1.65, Mo129 2.00", "H92": "Cl132 1.48", "Mo129": "O130 1.67, O131 1.68, O91 2.00, Cl133 2.25, Cl132 2.77", "Cl132": "H92 1.48, Mo129 2.77"}, "bader_charges_e": {"O91": -1.41, "H92": 0.51, "Mo129": 2.55, "Cl132": -0.55}, "gap_eV": {"r²SCAN+rVV10": 3.18, "HSE06-D3(BJ)": 4.18}, "dipole_e_Å": -0.28}, {"state": "the products on the surface", "energy_eV": -0.24, "lengths_Å": {"H92–Cl132": 1.31, "Mo129–O91": 1.87, "O91–H92": 2.81, "Mo129–Cl132": 3.25}, "height_of_its_Mo_above_the_undisturbed_layer's_highest_heavy_atom_Å": -1.6, "bonded_neighbours_Å": {"O91": "Si71 1.63, Mo129 1.87", "H92": "Cl132 1.31", "Mo129": "O130 1.68, O131 1.69, O91 1.87, Cl133 2.26", "Cl132": "H92 1.31"}, "bader_charges_e": {"O91": -1.39, "H92": 0.35, "Mo129": 2.58, "Cl132": -0.37}, "gap_eV": {"r²SCAN+rVV10": 3.82, "HSE06-D3(BJ)": 4.75}, "dipole_e_Å": -0.18}, {"state": "the surface without what leaves", "energy_eV": -0.01, "lengths_Å": {"Mo129–O91": 1.86}, "height_of_its_Mo_above_the_undisturbed_layer's_highest_heavy_atom_Å": -1.3, "bonded_neighbours_Å": {"O91": "Si71 1.63, Mo129 1.86", "Mo129": "O130 1.68, O131 1.68, O91 1.86, Cl133 2.26"}, "bader_charges_e": {"O91": -1.37, "Mo129": 2.59}, "gap_eV": {"r²SCAN+rVV10": 3.53, "HSE06-D3(BJ)": 4.47}, "dipole_e_Å": -0.2}], "positions_Å": {"the reaction's top": "Si71 10.24 0.67 14.39; O91 11.15 0.69 15.77; H92 11.33 -0.44 16.39; Mo129 12.84 1.37 16.59; O130 12.61 1.85 18.17; O131 12.90 2.79 15.68; Cl132 12.24 -1.27 17.19; Cl133 14.97 0.67 16.45"}}, {"sort": "an attack across the Si–O bond that anchors the inhibitor", "equation": "O–[C₂H₆ClSi]* + MoO₂Cl₂ → O–MoOCl₂(O[C₂H₆ClSi])*", "outcome": "DFT converged a saddle. On the way in between the inhibitors, the potential found no hump that lay above both its own top of the reaction and a level 1.1 eV under the gas.", "doubts": ["Some of these results are doubtful; see the notes after them."], "values": [{"quantity": "energy of the saddle, from the layer and the gas apart", "eV": {"r²SCAN+rVV10": 1.2, "HSE06-D3(BJ)": 1.3, "optB88-vdW": 1.19, "rev-vdW-DF2": 1.36, "ωB97M-V": 1.3}, "agreement": "The slab's 5 methods with dispersion agree on the sign, and span 0.17 eV, or 14% of r²SCAN+rVV10's value."}, {"quantity": "barrier, from the bound precursor to the saddle", "eV": {"r²SCAN+rVV10": 1.9, "HSE06-D3(BJ)": 2.11, "optB88-vdW": 1.95, "rev-vdW-DF2": 1.87, "ωB97M-V": 2.01}, "agreement": "The slab's 5 methods with dispersion span 0.24 eV, or 13% of r²SCAN+rVV10's value."}, {"quantity": "reaction energy with all the products on the surface, from the layer and the gas apart", "eV": {"r²SCAN+rVV10": -0.5, "HSE06-D3(BJ)": -0.51, "optB88-vdW": -0.54, "rev-vdW-DF2": -0.33, "ωB97M-V": -0.36}, "agreement": "The slab's 5 methods with dispersion agree on the sign, and span 0.21 eV, or 42% of r²SCAN+rVV10's value."}], "states": [{"state": "the reaction's top", "energy_eV": 1.2, "lengths_Å": {"Si109–O130": 1.84, "Mo129–O98": 2.18, "Si109–O98": 1.98}, "height_of_its_Mo_above_the_undisturbed_layer's_highest_heavy_atom_Å": -0.2, "bonded_neighbours_Å": {"O98": "Si79 1.65, Si109 1.98, Mo129 2.18", "Si109": "O130 1.84, O98 1.98, C114 1.85, C110 1.87, Cl118 2.12", "Mo129": "O131 1.67, O130 1.80, O98 2.18, Cl133 2.25, Cl132 2.27, Cl118 2.98", "O130": "Mo129 1.80, Si109 1.84"}, "bader_charges_e": {"O98": -1.54, "Si109": 3.04, "Mo129": 2.55, "O130": -1.12}, "gap_eV": {"r²SCAN+rVV10": 1.91, "HSE06-D3(BJ)": 2.81}, "dipole_e_Å": -0.45}, {"state": "the products on the surface", "energy_eV": -0.5, "lengths_Å": {"Si109–O130": 1.67, "Mo129–O98": 1.88, "Si109–O98": 4.13}, "height_of_its_Mo_above_the_undisturbed_layer's_highest_heavy_atom_Å": -0.7, "bonded_neighbours_Å": {"O98": "Si79 1.63, Mo129 1.88", "Si109": "O130 1.67, C110 1.84, C114 1.84, Cl118 2.06", "Mo129": "O131 1.67, O130 1.83, O98 1.88, Cl133 2.32, Cl132 2.33", "O130": "Si109 1.67, Mo129 1.83"}, "bader_charges_e": {"O98": -1.35, "Si109": 3.05, "Mo129": 2.66, "O130": -1.28}, "gap_eV": {"r²SCAN+rVV10": 2.22, "HSE06-D3(BJ)": 3.13}, "dipole_e_Å": -0.58}], "notes_on_the_results": {"doubts": ["Its saddle wasn't followed down to the reactants and the products."]}}], "rates": {"celsius": [250, 400, 550], "gas_pressure_Pa": 10, "log10_collisions_with_a_site_per_second": [4.2, 4.2, 4.1], "the_whole_molecule": {"vibrations": "estimated", "entropy_of_adsorption_J_per_mol_K_at_400_C_and_1_bar": -185, "desorption": {"log10_prefactor_per_second_at_400_C": 17.6, "arrhenius_activation_energy_eV_at_400_C": {"r²SCAN+rVV10": 0.7, "optB88-vdW": 0.75, "HSE06-D3(BJ)": 0.8, "ωB97M-V": 0.71}, "log10_rate_constant_per_second": {"r²SCAN+rVV10": [10.9, 12.4, "at once"], "rev-vdW-DF2": [12.8, "at once", "at once"], "optB88-vdW": [10.3, 12.0, 13.0], "HSE06-D3(BJ)": [9.9, 11.6, 12.7], "ωB97M-V": [10.8, 12.3, "at once"], "spread": [2.9, null, null]}}, "log10_share_of_sites_taken_if_it_did_not_react": {"r²SCAN+rVV10": [-6.6, -8.2, -9.2], "rev-vdW-DF2": [-8.6, -9.7, -10.4], "optB88-vdW": [-6.1, -7.8, -8.9], "HSE06-D3(BJ)": [-5.7, -7.5, -8.6], "ωB97M-V": [-6.5, -8.1, -9.1], "spread": [2.9, 2.2, 1.8]}}, "reactions": [{"equation": "O–H* + MoO₂Cl₂ → O–MoO₂Cl* + HCl", "vibrations": "calculated and estimated", "over_its_transition_state_from_the_bound_molecule": {"log10_prefactor_per_second_at_400_C": 13.2, "arrhenius_activation_energy_eV_at_400_C": {"r²SCAN+rVV10": 0.93, "rev-vdW-DF2": 0.88, "optB88-vdW": 0.91, "HSE06-D3(BJ)": 0.97, "ωB97M-V": 1.01}, "log10_rate_constant_per_second": {"r²SCAN+rVV10": [4.3, 6.3, 7.6], "rev-vdW-DF2": [4.7, 6.6, 7.8], "optB88-vdW": [4.5, 6.4, 7.7], "HSE06-D3(BJ)": [3.9, 6.0, 7.3], "ωB97M-V": [3.5, 5.7, 7.0], "spread": [1.2, 0.9, 0.8]}}, "log10_reverse_rate_constant_per_second": {"r²SCAN+rVV10": [8.4, 9.5, 10.2], "rev-vdW-DF2": [8.3, 9.4, 10.1], "optB88-vdW": [8.1, 9.3, 10.0], "HSE06-D3(BJ)": [7.9, 9.1, 9.8], "ωB97M-V": [7.2, 8.5, 9.4], "spread": [1.2, 1.0, 0.8]}, "desorption_of_its_by_product": "at once", "log10_chance_that_a_colliding_molecule_reacts_before_it_leaves": {"r²SCAN+rVV10": [-6.5, -6.1, -5.8], "rev-vdW-DF2": [-8.0, -7.3, -6.7], "optB88-vdW": [-5.8, -5.5, -5.3], "HSE06-D3(BJ)": [-6.0, -5.6, -5.4], "ωB97M-V": [-7.2, -6.6, -6.2], "spread": [2.2, 1.8, 1.4]}, "log10_rate_per_site_per_second_if_it_were_the_only_reaction": {"r²SCAN+rVV10": [-2.3, -1.9, -1.6], "rev-vdW-DF2": [-3.8, -3.1, -2.6], "optB88-vdW": [-1.6, -1.4, -1.2], "HSE06-D3(BJ)": [-1.7, -1.5, -1.3], "ωB97M-V": [-3.0, -2.5, -2.1], "spread": [2.2, 1.7, 1.4]}}, {"equation": "O–[C₂H₆ClSi]* + MoO₂Cl₂ → O–MoOCl₂(O[C₂H₆ClSi])*, where the inhibitor's group is in square brackets", "note": "By r²SCAN+rVV10 at 550 °C its product mostly falls back, so its rate rests on the assumed further step, and would be higher if that is quicker.", "vibrations": "estimated", "over_its_transition_state_from_the_bound_molecule": {"log10_prefactor_per_second_at_400_C": 13.2, "log10_rate_constant_per_second": {"r²SCAN+rVV10": [-5.7, -1.5, 1.2], "rev-vdW-DF2": [-5.3, -1.2, 1.4], "optB88-vdW": [-6.1, -1.8, 1.0], "HSE06-D3(BJ)": [-7.6, -3.0, 0.0], "ωB97M-V": [-6.7, -2.3, 0.6], "spread": [2.3, 1.8, 1.4]}}, "log10_rate_per_site_per_second_if_it_were_the_only_reaction": {"r²SCAN+rVV10": [-12.3, -10.0, -10.5], "rev-vdW-DF2": [-13.9, -11.3, -11.5], "optB88-vdW": [-12.2, -9.8, -10.2], "HSE06-D3(BJ)": [-13.3, -10.5, -10.4], "ωB97M-V": [-13.3, -10.9, -11.3], "spread": [1.7, 1.5, 1.3]}}]}}, "run_times": ["annealing of the layer with the learned potential PET-MAD and D3(BJ), 2 runs (128 to 137 atoms): 330 to 349 s each on 16 vCPUs (Intel Xeon).", "search for the precursor's poses on the layer with the learned potential PET-MAD and D3(BJ), 2 runs (133 to 142 atoms): 511 to 616 s each on 16 vCPUs (Intel Xeon).", "search for the precursor's reaction in the layer with the learned potential PET-MAD and D3(BJ), 4 runs (133 to 142 atoms): 2,043 to 3,350 s each on 16 vCPUs (AMD EPYC, Intel Xeon).", "r²SCAN+rVV10 relaxation of a molecule in the DFT code, with the learned potential PET-MAD choosing the steps, 2 runs (2 to 5 atoms): 15 to 22 s each on 8 vCPUs (AMD EPYC).", "r²SCAN+rVV10 single point of a molecule in the DFT code, with a search for lower electronic states, 2 runs (2 to 5 atoms): 16 to 33 s each on 8 vCPUs (AMD EPYC).", "r²SCAN+rVV10 relaxation, with the learned potential PET-MAD choosing the steps, 19 runs (128 to 142 atoms): 42 to 344 s each on 16 vCPUs (AMD EPYC, Intel Xeon).", "anneals by molecular dynamics, and relaxations with a learned potential, and not DFT, 8 runs (133 to 142 atoms): 117 to 179 s each on one shared H100.", "r²SCAN+rVV10 single point, with a search for lower electronic states, 14 runs (128 to 142 atoms): 52 to 618 s each on 16 vCPUs (AMD EPYC, Intel Xeon).", "r²SCAN+rVV10 search for a saddle in the DFT code, with the learned potential PET-MAD choosing the steps, 6 runs (133 to 142 atoms): 81 to 1,389 s each on 16 vCPUs (AMD EPYC, Intel Xeon).", "rev-vdW-DF2 single point, with a search for lower electronic states, 2 runs (128 to 137 atoms): 62 to 101 s each on 16 vCPUs (Intel Xeon).", "optB88-vdW single point, with a search for lower electronic states, 2 runs (128 to 137 atoms): 114 to 142 s each on 16 vCPUs (Intel Xeon).", "HSE06-D3(BJ) single point, with a search for lower electronic states, 2 runs (128 to 137 atoms): 210 to 520 s each on 16 vCPUs (AMD EPYC, Intel Xeon).", "ωB97M-V single point, with a search for lower electronic states, 2 runs (128 to 137 atoms): 1,058 to 1,380 s each on 16 vCPUs (AMD EPYC, Intel Xeon).", "rev-vdW-DF2 single point of a molecule in the DFT code, with a search for lower electronic states, 2 runs (2 to 5 atoms): 15 to 16 s each on 8 vCPUs (AMD EPYC).", "optB88-vdW single point of a molecule in the DFT code, with a search for lower electronic states, 2 runs (2 to 5 atoms): 11 to 15 s each on 8 vCPUs (AMD EPYC).", "HSE06-D3(BJ) single point of a molecule in the DFT code, with a search for lower electronic states, 2 runs (2 to 5 atoms): 14 to 23 s each on 8 vCPUs (AMD EPYC).", "ωB97M-V single point of a molecule in the DFT code, with a search for lower electronic states, 2 runs (2 to 5 atoms): 35 to 38 s each on 8 vCPUs (AMD EPYC).", "rev-vdW-DF2 single points on 6 structures in the DFT code, with a search for lower electronic states, 2 runs (133 to 142 atoms): 734 to 766 s each on 16 vCPUs (Intel Xeon).", "optB88-vdW single points on 6 structures in the DFT code, with a search for lower electronic states, 2 runs (133 to 142 atoms): 643 to 1,102 s each on 16 vCPUs (Intel Xeon).", "HSE06-D3(BJ) single points on 6 structures in the DFT code, with a search for lower electronic states, 2 runs (133 to 142 atoms): 2,557 to 4,014 s each on 16 vCPUs (Intel Xeon).", "ωB97M-V single points on 6 structures in the DFT code, with a search for lower electronic states, 2 runs (133 to 142 atoms): 5,026 to 11,824 s each on 16 vCPUs (AMD EPYC, Intel Xeon).", "r²SCAN+rVV10 force constants by finite differences in the DFT code, 4 runs (128 to 142 atoms): 247 to 1,535 s each on 16 vCPUs (AMD EPYC, Intel Xeon).", "r²SCAN+rVV10 force constants by finite differences in the DFT code (5 atoms): 143 s on 8 vCPUs (AMD EPYC)."]}